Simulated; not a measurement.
{"formula": "Y2Sc2Sn2N", "space_group": "I4/mmm", "property": "optical response and colour of a metal", "method": {"name": "r²SCAN", "program": "dft", "known_error": "In our tests on 21 metals, its reflectance near 633 nm missed the measured one by 4 percentage points in the median, but by 19 to 28 in copper, TiN and AuAl₂, and in an earlier test by 38 in VN."}, "notes": ["The spectrum is that of independent particles, without local fields or spin–orbit coupling. The free electrons' damping isn't calculated, but taken as 0.1 eV. The transitions between bands are smeared by 0.1 eV, and their lifetimes, which would smooth peaks and dips, are left out.", "A reflectance is a flat surface's at normal incidence, and the colour is that of its mirror reflection in daylight. They and ε are means over polarisations. The film is free-standing and has that mean ε, and the sunlight is AM1.5G. The sphere is far smaller than the wavelength, and a value for a range is a mean over photon energy. The dip is the lowest clear local minimum from 390 to 750 nm, and its place is only rough.", "These are the figures of the magnetic order that is given, and can change much with that order. The plasma energy and colour can be far off if the moments are false.", "The lowest plasmon is taken as the first energy at which ε₁ rises through zero with an ε₂ under 2, or under 5 if that zero is sharp. The strongest peak of energy loss can lie far higher. Over 8 eV ε₁ often grazes zero, so the plasmon can be many eV wide, and another zero could have counted. Its energy hasn't been tested against measurement."], "caution": "The crystal's structure or ground state is in some doubt; see the notes after the results.", "structure": {"cell": {"a": 4.433, "c": 15.873}, "sites": [["Y", "4e", 0, 0, 0.1608], ["Sc", "4c", 0, 0.5, 0], ["Sn", "4e", 0, 0, 0.3635], ["N", "2a", 0, 0, 0]], "relaxed_in": "r²SCAN", "starting_structure": "a calculated one from the Alexandria database"}, "values": {"unscreened_plasma_energy_of_free_electrons_eV": 1.84, "least_unscreened_plasma_energy_over_polarisations_eV": 1.71, "polarisation_of_plasmon_and_onset": "across c", "lowest_plasmon_eV": 14.34, "interband_onset_eV": null, "reflectance_percent": {"450 nm": 35, "550 nm": 48, "633 nm": 47, "650 nm": 47}, "permittivity_at_633_nm": {"ε1": 5.2, "ε2": 16}, "dip_in_reflectance": {"wavelength_nm": 420, "reflectance_percent": 35}, "interband_ε2": {"0.5 eV": 25, "0.75 eV": 22, "1 eV": 19, "1.25 eV": 16, "1.5 eV": 15, "2 eV": 16, "3 eV": 8.9, "5 eV": 7.9}, "colour_CIELAB": {"L*": 74, "a*": -5, "b*": 13, "C*": 14}, "sunlight_absorbed_by_an_opaque_piece_percent": 55, "daylight_through_a_10_nm_film_percent": 30, "width_of_hyperbolic_range_eV": 0.0, "absorption_of_a_small_sphere_in_water_um2_per_um3": {"400 to 700 nm": 18, "700 to 1350 nm": 5.2}, "mean_interband_ε2_from_800_to_2500_nm": 19}, "ground_state": {"method": "r²SCAN", "program": "dft", "energy_above_hull_meV_per_atom": 0, "magnetic_order": "ferromagnetic"}, "notes_on_the_results": {"notes": ["The free electrons' plasma energy is 1.84 eV (1.9 across c and 1.7 along c). The plasmon is given for light polarised across c, where the crystal conducts best. That polarisation's ε₁ first rises through zero at 0.29 eV, but with an ε₂ of 47 that is too damped to count as a plasmon. The lowest zero that is sharp, or has little loss, is the plasmon at 14.34 eV.", "For light polarised across c, the ε₂ of the transitions between bands is already over 1 at 0.3 eV, the lowest energy that is looked at, so no onset is given. A clear window, in which it stays under 1 just above the plasmon, is looked for only where the plasmon lies under 5 eV.", "The absorption of a small sphere of it in water has no strong, clear peak between 0.5 and 5 eV, but rises to 52 μm² per μm³ by 5 eV. The sphere's plasmon needs ε₁ near −3.5 and a small ε₂.", "From 5.20 eV to 5.85 eV, ε₁ is negative for one polarisation and positive for another, and that is the widest of several such stretches. But to count as hyperbolic it has to be larger in size than ε₂ in both, and no such range is 0.05 eV wide. Within that stretch it comes nearest at 5.80 eV, where ε is −0.72 + 8.0i across c and 1.1 + 10i along c.", "The remaining notes are on the crystal's structure and ground state.", "DFT often gives a metal weak moments that the real one lacks, so this one's may not be real."]}, "run_times": {"this_property": ["r²SCAN single point with independent-particle optics (7 atoms, 576 k-points, 65 empty bands, k·p interpolation between the k-points, spin-polarised): 50 min on 4 vCPUs (AMD EPYC)."]}}